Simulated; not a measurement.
{"formula": "Y2Pt3GaGe4", "space_group": "P-4m2", "property": "plasma frequency and Fermi velocity", "method": {"name": "r²SCAN", "program": "The DFT code and BoltzTraP2 26.3.1", "known_error": "In our tests on 28 metals, its plasma frequencies missed the measured ones by 13% in the median and were mostly too high, most of all in the magnets Fe and FeSn, at 1.7 and 2.6 times the measured."}, "notes": ["BoltzTraP2 interpolated the bands from 288 irreducible k-points. The sums over the Fermi surface are at 300 K, without spin–orbit coupling. The plasma frequency is Drude's, unscreened. All electrons are taken to have one mean free path λ, which isn't calculated. Correlations that make electrons heavier are left out."], "structure": {"cell": {"a": 4.087, "c": 11.003}, "sites": [["Y", "2g", 0, 0.5, 0.2446], ["Pt", "1a", 0, 0, 0], ["Pt", "2g", 0, 0.5, 0.6378], ["Ga", "1b", 0.5, 0.5, 0], ["Ge", "1c", 0.5, 0.5, 0.5], ["Ge", "1d", 0, 0, 0.5], ["Ge", "2g", 0, 0.5, 0.8574]], "relaxed_in": "r²SCAN", "starting_structure": "a calculated one from the Alexandria database"}, "values": {"plasma_frequency_eV": 4.07, "rms_fermi_velocity_1e5_m_per_s": 7.11, "resistivity_times_mean_free_path_1e-16_ohm_m2": 22.6, "lowest_plasma_frequency_eV": 2.02, "highest_plasma_frequency_eV": 4.78, "resistivity_times_mean_free_path_along_best_axis_1e-16_ohm_m2": 17.0, "resistivity_times_mean_free_path_along_worst_axis_1e-16_ohm_m2": 66.6}, "ground_state": {"method": "r²SCAN", "program": "dft", "energy_above_hull_meV_per_atom": 56, "magnetic_order": "none"}, "notes_on_the_results": {"notes": ["The plasma frequency is 4.78 eV in the ab plane and 2.02 along c, with a root mean square of 4.07. On their own k-mesh, these sums have 0.23 states per eV and atom at the Fermi level.", "The resistivity times λ is 17.0 × 10⁻¹⁶ Ω m² in the ab plane and 66.6 along c, with a harmonic mean of 22.6."]}, "run_times": {"this_property": ["r²SCAN single point with band energies (10 atoms, 256 k-points, bands at 50 k-points): 25 s on 4 vCPUs (AMD EPYC).", "r²SCAN single point with band energies, 4 runs (10 atoms, 256 k-points): from 14 s (bands at 126 k-points) to 29 s (bands at 320 k-points) on 16 vCPUs (AMD EPYC), summing to 86 s.", "BoltzTraP2, band interpolation and Boltzmann transport, 3 runs (10 atoms, 5 bands): from 6 s (50 irreducible k-points) to 7 s (288 irreducible k-points) on 4 vCPUs (AMD EPYC), summing to 20 s.", "Together these used 26 vCPU-minutes."]}}